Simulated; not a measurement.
{"formula": "FeBO3", "space_group": "R-3c", "property": "the optical frequencies, with the atoms that move in each", "method": {"name": "lattice dynamics at Γ, starting from the crystal as relaxed in r²SCAN+D4", "program": "our DFT code", "run_in": "r²SCAN+D4", "as_run": ["Our DFT code calculated the vibrations at Γ from displacements in r²SCAN+D4, for the relaxed crystal, in its magnetic order."], "in_general": "The harmonic frequencies at the zone centre of the primitive cell are calculated in the ground state's own method and magnetic order, for a metal or an insulator. They leave out the longitudinal shift, anharmonicity and the rest of the zone, so they can't show that a crystal is stable. Against 15 or more crystals' measurements, r²SCAN's and HSE06's highest frequency was typically 2 or 3% off, more if soft. Our DFT code gives the force constants, or VASP the forces on displaced atoms, from which our own scripts take them. The scripts impose the crystal's symmetry and the acoustic sum rule, and find the modes."}, "notes": ["Our DFT code calculated the vibrations at Γ from displacements in r²SCAN+D4, for the relaxed crystal, in its magnetic order."], "values": {"lowest_optical_vibration_at_Γ_in_cm⁻¹": 215, "highest_vibration_at_Γ_without_the_longitudinal_shift_in_cm⁻¹": 1220}, "structure": {"cell": {"a": 4.618, "c": 14.43}, "sites": [["Fe", "6b", 0, 0, 0], ["B", "6a", 0, 0, 0.25], ["O", "18e", 0.2981, 0, 0.25]], "relaxed_in": "r²SCAN+D4", "starting_structure": "a measured one from the Crystallography Open Database"}, "notes_on_the_results": {"notes": ["Optical vibrations at Γ in cm⁻¹, each with the element that has the largest share of its kinetic energy: 215 (×2, 72% Fe), 223 (47% O), 265 (×2, 51% O), 270 (×2, 86% O), 321 (100% Fe), 334 (×2, 67% O), 366 (80% O), 385 (×2, 98% O), 395 (88% O), 489 (77% O), 629 (×2, 91% O), 645 (×2, 90% O), 682 (77% B), 726 (57% B), 928 (100% O), 934 (100% O), 1202 (×2, 75% B), 1220 (×2, 75% B). In a polar crystal these are the transverse frequencies.", "Each element's frequency in cm⁻¹, if one of its atoms moved in every primitive cell, all in step, with the other atoms held, as a root mean square over sites and directions: Fe 242, B 943 and O 582. The root mean square of all the frequencies at Γ, with the three acoustic ones as zero, is 627 cm⁻¹."]}, "run_times": {"this_calculation": ["Our DFT code, r²SCAN+D4 finite-difference Γ-point phonons with their ground state (10 atoms, 196 k-points, spin-polarised): 2.7 min on 16 vCPUs (AMD EPYC)."]}}